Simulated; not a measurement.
{"material": "amorphous SiO₂/largely crystalline HfO₂ with an oxide layer of 75% Pm and 25% Sn", "family": "dipole layers between amorphous silica and largely crystalline hafnia", "design": {"dopant": "Sn", "codopant": "Pm", "share": 75}, "added_cations_1e14_per_cm2": {"Pm": 5.44, "Sn": 1.81}, "method": "Learned potentials made this structure. NEP89 quenched the two films, and PET-MAD relaxed them, and then, with every mass set to 25 u, melted the middle of the stack at 5000 K, held it at 3200 K for 4.5 ps, cooled it to 1400 K in 9 ps and then to 100 K, and relaxed it. r²SCAN in our DFT code at 500 eV (PAW, Γ point, dipole correction) then relaxed it for up to 12 steps, towards 0.12 eV/Å. Atoms tagged 0 stayed where the potentials put them, and those tagged 2 moved as one body. The undoped stacks' and crystalline oxides' values were calculated beforehand in our DFT code, with the same PAW files. A threshold shift is the vacuum step of a blank, which is the same stack with a layer of HfO₂, less this stack's. The learned potential is poor for open 4f shells, so it melted La in place of Pm, and only the DFT relaxation tells the two apart. There Pm is trivalent, with its 4f electrons held in the core, so their levels are left out of the gap.", "check_against_measurements": "This method missed its check: for six elements, differences between mean shifts were 0.32 V off, where 0.25 was allowed and predicting no change gives 0.44. That supports a large change's direction, and not its size. The other quantities are unchecked. No measured shift was compared for Pm. No measured shift was compared for Sn.", "limits": "There is no silicon channel, gate metal or fixed charge, and the layer was put at the interface by hand. The potentials have no explicit long-range electrostatics. PET-MAD's energies favour large dipoles more than r²SCAN's do, so it probably exaggerates differences between layers. The slab's free faces can set its gap. The melt's height is fixed by an assumed volume for each oxide, which the added thickness mostly repeats.", "note": "This is one small glass. Its step scatters from glass to glass by 0.6 to 1.2 V, depending on the layer, so only the mean of many is a prediction. A state's shares are as our DFT code divides it among the atoms, and another division would give other shares.", "caution": "Some of these results are doubtful; see the notes after them.", "zero_of_the_shifts": "The blank only adds HfO₂ to HfO₂, which should shift nothing, yet its vacuum step lies 0.26 ± 0.05 V from that of the stack with no layer, for an unknown cause. So the zero of these shifts is unsure by about that much, and those from the blank were mostly more negative than the measured ones.", "threshold_shift_of_all_cells_V": {"mean": -0.425, "standard_error": 0.08, "cells": 123, "mean_from_the_stack_with_no_layer": -0.168}, "r2SCAN": {"vacuum_step_hafnia_less_silica_eV": -1.685, "slab_gap_eV": 3.568, "highest_filled_state_shares": {"Si": 0.0, "O": 0.95, "Hf": 0.03, "Sn": 0.0, "Pm": 0.01}, "lowest_empty_state_shares": {"Si": 0.04, "O": 0.53, "Hf": 0.07, "Sn": 0.34, "Pm": 0.02}, "threshold_shift_V": 0.293, "largest_force_left_eV_per_angstrom": 2.287, "dopants": {"Pm": {"effective_coordination_number": 5.93, "oxygen_bond_angstrom": 2.389, "share_of_its_oxygens_on_Si": 0.29, "share_of_its_oxygens_on_Hf": 0.71}, "Sn": {"effective_coordination_number": 5.38, "oxygen_bond_angstrom": 2.054, "share_of_its_oxygens_on_Si": 0.18, "share_of_its_oxygens_on_Hf": 0.82}}, "Si_O_Si_bridges": 44, "oxygens_on_one_Si": 8, "O_O_bonds": 0}, "structure_from_the_learned_potentials": {"cell_angstrom": [10.5, 10.5, 29.0], "elements": "Si O O O O O O O O O Si Si O Si O O O O O Si O O Si Si Si O O Si O O O O O Si Si Si Si O O O Si O Si O O Si O Si O O O O O O O Si Si O O Si O Si Si O O Si O O O O O Si Hf Hf O Hf Hf O O O Hf O Hf O O O O O O O O O O O Hf Hf O O O O O O O O O O O Hf O O O Hf O Hf Hf O Hf O O Hf O Hf Hf O O Hf O O Hf O O Hf Hf O Hf O O O Hf O Hf O O Hf O O O Sn O Pm O O O Pm Pm O O Sn Pm Pm O O O Pm O", "tags": "010010000000111110100001100110100011110101010110101010110010011000011110111212122212222222211122112221121221121212111212122211122111212111121221111111111111111111111", "positions_angstrom": [[1.001, 0.464, 6.152], [0.559, 9.003, 9.855], [0.733, 9.462, 5.526], [10.414, 1.648, 5.811], [8.141, 6.534, 15.002], [9.079, 9.995, 8.49], [3.467, 5.588, 7.365], [7.79, 6.24, 5.164], [2.524, 7.428, 5.539], [0.857, 7.606, 7.477], [3.625, 1.691, 6.616], [9.263, 5.832, 5.747], [8.056, 0.717, 12.275], [7.302, 5.337, 14.263], [6.412, 2.687, 12.021], [8.926, 3.266, 11.961], [7.428, 5.334, 12.609], [1.061, 4.887, 7.714], [1.821, 10.202, 11.749], [0.24, 6.236, 8.107], [2.949, 3.075, 7.103], [9.174, 3.035, 7.844], [0.988, 7.881, 5.875], [8.515, 4.778, 11.529], [2.647, 3.725, 11.053], [4.939, 6.402, 5.216], [7.831, 2.153, 5.786], [0.952, 1.11, 11.646], [0.413, 6.238, 9.689], [4.55, 7.909, 7.297], [4.77, 1.622, 10.224], [6.599, 3.22, 7.844], [0.977, 0.293, 7.758], [2.572, 4.368, 7.977], [7.868, 2.094, 11.53], [0.067, 10.34, 9.066], [0.741, 6.094, 11.248], [7.211, 9.066, 10.342], [10.41, 6.859, 5.155], [5.725, 5.607, 14.652], [3.802, 6.824, 6.332], [7.839, 2.145, 9.9], [9.294, 2.764, 6.22], [8.084, 4.674, 9.899], [5.089, 1.95, 5.948], [5.673, 8.519, 10.561], [2.903, 4.135, 9.526], [7.906, 3.385, 8.821], [1.891, 2.345, 11.203], [3.947, 0.714, 7.85], [4.537, 1.039, 12.901], [9.305, 6.053, 7.371], [0.021, 0.947, 10.28], [6.349, 5.993, 7.326], [1.842, 4.968, 11.743], [4.936, 2.148, 11.751], [7.565, 9.588, 8.82], [6.233, 4.165, 5.39], [1.473, 7.445, 11.763], [6.339, 5.727, 5.72], [6.504, 0.295, 8.594], [4.959, 0.456, 9.092], [0.812, 8.929, 11.48], [2.498, 0.951, 5.705], [7.126, 8.416, 7.801], [6.422, 2.822, 6.257], [9.533, 4.225, 5.495], [9.806, 5.716, 11.846], [5.601, 7.174, 9.632], [6.997, 4.38, 20.175], [5.257, 8.343, 12.111], [5.906, 7.376, 8.032], [5.212, 3.152, 19.622], [8.86, 8.688, 19.192], [1.511, 1.7, 17.998], [8.825, 7.109, 23.417], [3.855, 5.978, 18.432], [1.822, 8.364, 21.832], [0.175, 9.246, 20.075], [1.825, 0.389, 22.027], [3.574, 9.776, 22.316], [5.324, 8.364, 21.834], [6.849, 0.444, 18.074], [0.077, 5.96, 23.84], [3.574, 3.153, 23.787], [8.824, 5.637, 22.03], [0.074, 8.399, 23.789], [5.323, 3.113, 21.831], [7.07, 3.152, 23.786], [7.074, 8.402, 23.792], [3.576, 0.713, 23.841], [5.242, 1.828, 18.042], [1.473, 7.029, 15.177], [7.066, 9.386, 20.152], [3.574, 4.524, 22.316], [0.074, 9.774, 22.318], [0.303, 1.533, 20.429], [3.537, 4.465, 20.063], [0.075, 3.151, 23.785], [7.073, 0.712, 23.845], [1.825, 3.114, 21.831], [9.184, 6.768, 19.105], [2.175, 9.573, 17.946], [3.575, 5.962, 23.843], [6.869, 1.606, 19.845], [8.823, 8.364, 21.834], [5.326, 0.388, 22.026], [8.847, 3.126, 16.454], [3.513, 9.72, 20.177], [5.323, 5.638, 22.027], [4.964, 4.33, 17.92], [7.074, 9.775, 22.32], [3.234, 3.934, 14.954], [1.826, 7.109, 23.414], [5.215, 8.551, 19.716], [7.634, 3.861, 14.928], [2.435, 8.395, 16.162], [8.823, 0.388, 22.031], [7.491, 8.996, 17.61], [5.325, 1.86, 23.414], [5.63, 6.988, 18.548], [8.824, 1.86, 23.416], [5.324, 7.11, 23.416], [7.073, 5.963, 23.84], [8.963, 0.313, 18.662], [3.484, 0.741, 18.127], [5.042, 9.78, 18.037], [0.075, 0.712, 23.841], [1.825, 1.861, 23.414], [10.065, 8.678, 17.428], [9.135, 2.946, 18.57], [1.558, 2.841, 19.781], [7.073, 4.525, 22.316], [3.91, 8.748, 14.758], [0.075, 4.525, 22.315], [6.719, 9.539, 14.607], [3.44, 1.968, 19.764], [0.139, 4.389, 20.151], [8.75, 4.875, 19.344], [1.827, 5.639, 22.024], [8.875, 1.753, 20.11], [3.57, 8.403, 23.786], [8.823, 3.114, 21.832], [0.279, 0.044, 17.357], [1.856, 6.951, 18.128], [0.36, 1.389, 13.115], [10.041, 9.044, 12.427], [1.94, 8.346, 19.681], [7.299, 1.664, 16.569], [9.117, 10.289, 14.001], [9.909, 1.331, 16.036], [3.614, 7.22, 20.014], [3.904, 6.815, 16.509], [10.114, 6.386, 16.512], [1.58, 2.229, 15.141], [3.53, 1.356, 16.201], [0.073, 3.998, 15.921], [5.117, 9.741, 13.536], [5.252, 3.058, 15.945], [3.41, 5.907, 14.122], [1.2, 9.985, 15.628], [8.381, 4.951, 17.386], [4.625, 9.576, 9.881], [6.213, 7.671, 16.225], [4.016, 3.512, 11.902]]}, "structure_after_r2SCAN": {"cell_angstrom": [10.5, 10.5, 29.0], "elements": "Si O O O O O O O O O Si Si O Si O O O O O Si O O Si Si Si O O Si O O O O O Si Si Si Si O O O Si O Si O O Si O Si O O O O O O O Si Si O O Si O Si Si O O Si O O O O O Si Hf Hf O Hf Hf O O O Hf O Hf O O O O O O O O O O O Hf Hf O O O O O O O O O O O Hf O O O Hf O Hf Hf O Hf O O Hf O Hf Hf O O Hf O O Hf O O Hf Hf O Hf O O O Hf O Hf O O Hf O O O Sn O Pm O O O Pm Pm O O Sn Pm Pm O O O Pm O", "tags": "010010000000111110100001100110100011110101010110101010110010011000011110111212122212222222211122112221121221121212111212122211122111212111121221111111111111111111111", "positions_angstrom": [[1.001, 0.464, 6.152], [0.638, 9.012, 9.792], [0.733, 9.462, 5.526], [10.414, 1.648, 5.811], [7.682, 6.433, 14.593], [9.079, 9.995, 8.49], [3.467, 5.588, 7.365], [7.79, 6.24, 5.164], [2.524, 7.428, 5.539], [0.857, 7.606, 7.477], [3.625, 1.691, 6.616], [9.263, 5.832, 5.747], [7.905, 0.821, 12.317], [6.907, 5.253, 13.779], [6.368, 2.853, 11.854], [8.881, 3.369, 11.919], [7.194, 5.424, 12.179], [1.061, 4.887, 7.714], [1.79, 10.172, 11.772], [0.24, 6.236, 8.107], [2.949, 3.075, 7.103], [9.174, 3.035, 7.844], [0.988, 7.881, 5.875], [8.46, 4.847, 11.379], [2.555, 3.722, 11.046], [4.939, 6.402, 5.216], [7.831, 2.153, 5.786], [0.905, 1.065, 11.564], [0.339, 6.253, 9.684], [4.55, 7.909, 7.297], [4.732, 1.75, 10.104], [6.599, 3.22, 7.844], [0.977, 0.293, 7.758], [2.572, 4.368, 7.977], [7.828, 2.178, 11.521], [0.072, 10.32, 9.02], [0.641, 6.112, 11.237], [7.228, 9.11, 10.348], [10.41, 6.859, 5.155], [5.316, 5.5, 14.035], [3.802, 6.824, 6.332], [7.869, 2.152, 9.892], [9.294, 2.764, 6.22], [8.134, 4.718, 9.762], [5.089, 1.95, 5.948], [5.668, 8.633, 10.632], [2.796, 4.089, 9.525], [7.906, 3.385, 8.821], [1.917, 2.306, 11.359], [3.947, 0.714, 7.85], [4.487, 1.332, 12.813], [9.305, 6.053, 7.371], [0.068, 0.976, 10.175], [6.349, 5.993, 7.326], [1.679, 4.923, 11.724], [4.902, 2.324, 11.595], [7.565, 9.588, 8.82], [6.233, 4.165, 5.39], [1.456, 7.419, 11.721], [6.339, 5.727, 5.72], [6.504, 0.295, 8.594], [4.965, 0.499, 9.078], [0.796, 8.898, 11.422], [2.498, 0.951, 5.705], [7.126, 8.416, 7.801], [6.422, 2.822, 6.257], [9.533, 4.225, 5.495], [9.692, 5.812, 11.836], [5.589, 7.286, 9.659], [6.698, 3.844, 19.383], [5.292, 8.688, 12.207], [5.906, 7.376, 8.032], [5.038, 2.547, 18.732], [8.552, 8.205, 18.439], [1.624, 1.552, 16.958], [8.513, 6.52, 22.581], [3.555, 5.447, 17.613], [1.51, 7.774, 20.997], [-0.128, 8.805, 19.312], [1.513, -0.201, 21.192], [3.262, 9.186, 21.481], [5.012, 7.774, 20.999], [6.628, -0.083, 16.891], [-0.234, 5.37, 23.005], [3.262, 2.563, 22.952], [8.513, 5.047, 21.195], [-0.238, 7.81, 22.954], [5.011, 2.524, 20.996], [6.758, 2.562, 22.951], [6.762, 7.812, 22.956], [3.264, 0.123, 23.005], [5.026, 1.362, 17.006], [0.932, 6.62, 14.504], [6.769, 8.788, 19.403], [3.263, 3.935, 21.481], [-0.238, 9.185, 21.483], [0.086, 0.919, 18.991], [3.082, 3.851, 19.198], [-0.237, 2.562, 22.95], [6.762, 0.123, 23.01], [1.513, 2.525, 20.996], [9.026, 6.322, 18.338], [1.871, 9.258, 17.342], [3.263, 5.372, 23.008], [6.569, 1.042, 18.827], [8.512, 7.774, 20.999], [5.014, -0.201, 21.191], [8.551, 2.894, 15.728], [3.244, 9.119, 19.417], [5.011, 5.049, 21.192], [4.708, 3.823, 17.145], [6.762, 9.185, 21.485], [2.969, 3.627, 14.64], [1.514, 6.519, 22.579], [4.929, 8.023, 18.907], [7.207, 3.747, 14.351], [1.73, 8.038, 15.551], [8.512, -0.202, 21.196], [7.278, 8.398, 16.867], [5.013, 1.27, 22.579], [5.298, 6.473, 17.718], [8.512, 1.27, 22.581], [5.012, 6.52, 22.581], [6.761, 5.373, 23.005], [8.559, -0.191, 17.831], [3.345, 0.255, 17.124], [4.788, 9.25, 17.235], [-0.237, 0.122, 23.006], [1.514, 1.272, 22.579], [9.919, 8.398, 16.675], [8.697, 2.543, 17.801], [1.514, 2.418, 18.9], [6.761, 3.936, 21.48], [3.251, 8.346, 14.254], [-0.236, 3.936, 21.48], [5.916, 9.789, 14.944], [3.322, 1.347, 18.898], [-0.135, 3.807, 19.35], [8.48, 4.44, 18.633], [1.515, 5.05, 21.189], [8.574, 1.266, 19.247], [3.258, 7.813, 22.951], [8.512, 2.524, 20.997], [0.026, -0.152, 17.007], [1.396, 6.542, 17.383], [0.103, 1.274, 12.922], [9.913, 8.969, 12.208], [1.634, 7.829, 18.908], [7.153, 1.382, 15.64], [9.069, 10.238, 13.82], [9.723, 1.121, 15.648], [3.302, 6.654, 19.198], [3.409, 6.444, 15.856], [9.618, 6.102, 15.869], [1.348, 1.998, 14.752], [3.526, 0.568, 15.076], [-0.222, 3.796, 15.282], [4.406, 9.968, 13.684], [5.036, 2.641, 15.059], [3.04, 5.635, 13.736], [0.803, 9.803, 15.087], [8.054, 4.612, 16.728], [4.61, 9.664, 9.905], [5.673, 7.434, 15.547], [3.988, 3.698, 11.792]]}, "notes_on_the_results": {"known_limit": "Where our DFT code holds a lanthanide's 4f shell in the core, it uses pslibrary's PAW files with an added f projector. That projector was set by agreement with VASP, so a repeat in VASP isn't wholly independent. "}, "run_times": ["melt and quench of 2 cells with the learned potential PET-MAD, 64 runs (165 atoms): 2,199 to 6,314 s each on 4 vCPUs (AMD EPYC, Intel Xeon).", "r²SCAN relaxation in our DFT code, 126 runs (165 atoms): 157 to 1,215 s each on 16 vCPUs (AMD EPYC, Intel Xeon).", "HSE06 single point in our DFT code, 4 runs (165 atoms): 413 to 1,012 s each on 16 vCPUs (AMD EPYC, Intel Xeon)."]}